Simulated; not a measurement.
{"formula": "ReB2", "space_group": "P6_3/mmc", "property": "a structure, formation energy and energy above competing phases from up to four learned potentials", "method": {"name": "a look by learned potentials, starting from the crystal as relaxed in r²SCAN", "program": "UPET 0.3.1; MACE 0.3.16; ASE 3.30", "run_in": "the learned potential PET-MAD", "as_run": ["Learned potentials relaxed the crystal again, with its symmetry kept, so the structure and all values here come from their relaxations and not from DFT's. They give no moments and no gap. This is PET-MAD's structure."], "in_general": "Up to four learned potentials, and not DFT, relax the crystal, its elements and its likeliest competing phases: PET-MAD 1.6 and PET-OMATPES, which learned r²SCAN, and PET-OMat and MACE-MPA-0, which learned PBE. The first that suits it gives the values. None has dispersion or tells magnetic orders apart. For nine in ten dense, nonmagnetic crystals, volume was within 1% of r²SCAN's, and energy above competing phases within 25 meV per atom. ASE relaxes each structure, and our own scripts compare their energies. A gas is taken as a solid, with a fixed correction to r²SCAN's gas in the potentials that learned that functional."}, "notes": ["potential | learned from | space group | volume (Å³ per atom) | formation energy (eV per atom) | height above the lowest mixture (meV per atom)", "Fixed settings of the potentials' relaxations of a crystal and its competing phases, unless a run says otherwise: BFGS moves the atoms and the cell together, in steps of up to 0.15 Å, until the forces are under 0.003 eV/Å or ten energies in a row lie within 0.04 meV per atom. It stops after 300 steps, or fewer in a cell of over 20 atoms, and has then settled only if its energy moved by under 2 meV per atom in the last fifth of those steps."], "values": {"volume_in_a_learned_potential_at_its_own_relaxed_structure_in_Å³_per_atom": 9.1, "formation_energy_in_a_learned_potential_at_its_own_relaxed_structures_in_eV_per_atom": -0.481, "energy_above_competing_phases_in_a_learned_potential_at_its_own_relaxed_structures_in_meV_per_atom": -86}, "structure": {"cell": {"a": 2.903, "c": 7.461}, "sites": [["Re", "2c", "1/3", "2/3", 0.25], ["B", "4f", "1/3", "2/3", 0.5481]], "relaxed_in": "r²SCAN", "starting_structure": "a measured one from the Crystallography Open Database"}, "notes_on_the_results": {"notes": ["Learned potentials relaxed the crystal again, with its symmetry kept, so the structure and all values here come from their relaxations and not from DFT's. They give no moments and no gap. This is PET-MAD's structure.", "Relaxed ReB₂: space group P6_3/mmc, 6 atoms in the primitive cell, 9.10 Å³ per atom, 12.64 g/cm³", "{\"group\": \"P6_3/mmc\", \"cell\": {\"a\": 2.902, \"c\": 7.489}, \"sites\": [[\"Re\", \"2c\", \"1/3\", \"2/3\", 0.25], [\"B\", \"4f\", \"1/3\", \"2/3\", 0.5479]]}", "Neighbours: Re has 8 B (2 at 2.23 and 6 at 2.26 Å) and 6 Re at 2.90 Å. B has 3 B at 1.82 Å and 4 Re (1 at 2.23 and 3 at 2.26 Å).", "PET-MAD | r²SCAN | P6_3/mmc | 9.10 | −0.481 | −86", "PET-OMATPES | r²SCAN | P6_3/mmc | 9.11 | −0.458 | −85", "PET-OMat | PBE | P6_3/mmc | 9.17 | −0.423 | −117", "MACE-MPA-0 | PBE | P6_3/mmc | 9.26 | −0.441 | −115", "Each potential's energies are on its own scale. It relaxed the elements too, and the listed phases that were likeliest to compete: 2 compounds of other formulas. In PET-MAD the energy above these competing phases is −86 meV per atom, which is the height above the mixture.", "In each potential, the lowest mixture is 56% Re₂B₃ (structure by analogy, space group P6_3/mmc) and 44% ReB₃ (from OQMD, space group P-6m2), by atoms.", "Relaxing the crystal took 6 steps in PET-MAD, 5 steps in PET-OMATPES (from PET-MAD's result), 6 steps in PET-OMat and 3 steps in MACE-MPA-0."]}, "run_times": {"this_calculation": ["The learned potentials MACE-MPA-0, PET-MAD, PET-OMat and PET-OMATPES, relaxation in each, 7 runs: from 24 s (6 atoms) to 31 s (10 atoms) on 4 vCPUs (AMD EPYC), summing to 3.2 min."]}}